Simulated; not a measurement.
{"formula": "SrO", "space_group": "Fm-3m", "property": "relaxed structure and ground state", "method": {"name": "PBEsol", "program": "dft", "in_general": "The crystal is relaxed with density functional theory in a plane-wave PAW code, using PBEsol, a GGA functional, with spin. DFT starts from a learned potential's guess (PET-MAD or PET-OMat) where that lies near the starting structure, and from the starting structure too where the guess goes far. A few collinear magnetic orders are tried wherever a moment survives, and the relaxation keeps the starting symmetry unless such an order lowers it. All this is at 0 K, for perfectly ordered crystals, without zero-point energy, spin–orbit coupling, a Hubbard U or long-range dispersion forces."}, "values": {"volume_Å3_per_atom": 16.8, "density_g_per_cm3": 5.12, "formation_energy_eV_per_atom": -2.809, "band_gap_eV": 3.2, "least_direct_gap_eV": 3.26, "magnetic_order": "none"}, "structure": {"cell": {"a": 5.122}, "sites": [["Sr", "4a", 0, 0, 0], ["O", "4b", 0.5, 0.5, 0.5]], "relaxed_in": "PBEsol", "starting_structure": "a measured one from the Crystallography Open Database", "before_relaxation": {"space_group": "Fm-3m", "cell": {"a": 5.143}, "sites": [["Sr", "4a", 0, 0, 0], ["O", "4b", 0.5, 0.5, 0.5]]}}, "measured": ["Measured at 298 K: a = 5.161 Å (Verbraeken et al., Journal of Materials Chemistry, 2009; COD 7200689). The relaxed volume is 2.2% smaller.", "The calculation began from the structure of COD 7102430 (Hayward, Chemical Communications, 2004, doi:10.1039/b312792c)."], "notes_on_the_results": {"notes": ["Relaxed SrO: space group Fm-3m, 2 atoms in the primitive cell, 16.80 Å³ per atom, 5.12 g/cm³", "Neighbours: Sr has 6 O at 2.56 Å [SrO₆ octahedron]. O has 6 Sr at 2.56 Å. The shortest Sr–Sr distance is 3.62 Å.", "Formation energy: −2.809 eV per atom, from fcc Sr (space group Fm-3m) and O₂ molecules.", "Magnetism: no moments survive from a start with parallel spins.", "Band gap (PBEsol): 3.20 eV, indirect, from Γ to X. The least direct gap is 3.26 eV, at X."]}, "run_times": {"this_calculation": ["PBEsol single point, 2 runs (2 atoms): 1 s (7×7×7 k-mesh, spin-polarised) and 1 s (10×10×10 k-mesh) on 4 vCPUs (Intel Xeon).", "PBEsol relaxation (2 atoms, 7×7×7 k-mesh, 5 steps): 2 s on 4 vCPUs (Intel Xeon).", "PBEsol single point with band energies, 2 runs (2 atoms, 7×7×7 k-mesh): 1 s (bands at 72 k-points) and 1 s (bands at 5 k-points) on 4 vCPUs (Intel Xeon).", "Together these used 24 vCPU-seconds."]}}